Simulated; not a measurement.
{"formula": "Ba5Bi2O2", "space_group": "P4/mmm", "property": "dielectric response", "method": {"name": "r²SCAN perturbation theory for the field, and r²SCAN+rVV10 finite displacements for the vibrations, at 0 K", "program": "dft", "known_error": "In our tests against measurements, in r²SCAN, electronic permittivities of main-group and closed-shell compounds were typically 4% too high (65 crystals), and static ones from 20 to 40 were 16% off (20, mostly measured at room temperature)."}, "notes": ["In our tests on crystals that have gaps under 1.5 eV and no Pb or Bi, the electronic permittivity was up to 40% off.", "The indices and the reflectance, at normal incidence, hold well below the gap and above the vibrations, and the polarisability is by Clausius and Mossotti's relation. A single permittivity is a mean over directions, and the single index and the reflectance follow from the mean electronic permittivity. The principal indices are listed lowest first, and the birefringence is their spread.", "Tensors have x along a and y in the plane of a and b, and a Born tensor is that of the atom at its site's listed position, with a row for each direction of the field. An element's sites are numbered in the structure's order.", "The listed frequencies are harmonic, at Γ and transverse, with each degenerate set given once. Stability away from Γ wasn't calculated.", "The remaining notes are on the crystal's structure and ground state.", "Without spin–orbit coupling, the gap in r²SCAN+rVV10 of a compound of Pb, Bi or Po can be far wider than the real one, as it is in PbTe and Bi₂Te₃.", "With spin–orbit coupling a gap in r²SCAN+rVV10 is usually too narrow, so it needn't be nearer the real one than the gap without."], "caution": "Some of these results are doubtful; see the notes after them.", "structure": {"cell": {"a": 5.361, "c": 10.604}, "sites": [["Ba", "1a", 0, 0, 0], ["Ba", "4i", 0, 0.5, 0.28], ["Bi", "1c", 0.5, 0.5, 0], ["Bi", "1d", 0.5, 0.5, 0.5], ["O", "2g", 0, 0, 0.2409]], "relaxed_in": "r²SCAN+rVV10", "starting_structure": "a calculated one from the Alexandria database"}, "values": {"static_permittivity": 31.9, "electronic_permittivity": 8.39, "ionic_permittivity": 23.5, "refractive_index": 2.9, "principal_refractive_indices": [2.815, 2.815, 3.053], "birefringence": 0.238, "reflectance_below_the_gap": 0.237, "electronic_polarisability_Å3_per_formula_unit": 51.8, "static_permittivity_tensor": [[37.0, 0, 0], [0, 37.0, 0], [0, 0, 21.5]], "electronic_permittivity_tensor": [[7.92, 0, 0], [0, 7.92, 0], [0, 0, 9.32]], "born_charges_e": [{"site": "Ba1", "mean": 2.52, "tensor": [[2.5, 0, 0], [0, 2.5, 0], [0, 0, 2.55]]}, {"site": "Ba2", "mean": 2.6, "tensor": [[2.63, 0, 0], [0, 2.54, 0], [0, 0, 2.64]]}, {"site": "Bi1", "mean": -3.59, "tensor": [[-3.5, 0, 0], [0, -3.5, 0], [0, 0, -3.79]]}, {"site": "Bi2", "mean": -3.31, "tensor": [[-2.81, 0, 0], [0, -2.81, 0], [0, 0, -4.32]]}, {"site": "O", "mean": -3.01, "tensor": [[-3.27, 0, 0], [0, -3.27, 0], [0, 0, -2.5]]}], "infrared_active_frequencies_cm-1": [40, 54, 64, 76, 92, 107, 121, 129, 273], "permittivity_that_each_adds": [2.12, 2.51, 7.01, 0.22, 0.67, 0.27, 9.78, 0.27, 0.63], "other_optical_frequencies_cm-1": [48, 48, 63, 99, 102, 136, 356], "highest_polar_longitudinal_frequency_cm-1": 302}, "ground_state": {"method": "r²SCAN+rVV10", "program": "dft", "energy_above_hull_meV_per_atom": 42, "magnetic_order": "none"}, "notes_on_the_results": {"notes": ["The least direct gap is only 0.48 eV in r²SCAN, whose gaps are usually too narrow, and spin–orbit coupling is left out, so the electronic permittivity and the figures that follow from it may be far off.", "Of the 23.5 that the ions add to the mean permittivity, 9.78 comes from the vibration at 121 cm⁻¹ (kinetic energy 90% O), 7.01 from that at 64 cm⁻¹ (51% Ba and 48% Bi) and 2.51 from that at 54 cm⁻¹ (79% Bi and 20% Ba). The lowest vibration that adds 0.1 or more is at 40 cm⁻¹ (59% Bi and 41% Ba), and adds 2.12. The polar vibrations' mean frequency, weighted by what each adds and taken over inverse squares, is 70 cm⁻¹.", "The lowest optical vibration's kinetic energy is 59% Bi and 41% Ba, and the highest one's 98% O.", "Spin–orbit coupling closes the gap in r²SCAN+rVV10, so these values, which leave it out, may be far off.", "The structure's symmetry forbids piezoelectricity."]}, "run_times": {"this_property": ["r²SCAN+rVV10 finite-difference Γ-point phonons with their ground state (9 atoms, 128 k-points): 3.2 min on 4 vCPUs (Intel Xeon 6975P-C).", "r²SCAN DFPT permittivity and Born charges with their ground state (9 atoms, 128 k-points, further k-points of its own for the field's response): 93 s on 4 vCPUs (Intel Xeon 6975P-C).", "Together these used 19 vCPU-minutes."]}}